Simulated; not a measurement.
{"formula": "Zn2VO(PO4)2", "space_group": "I4cm", "property": "phonon spectrum", "method": {"name": "harmonic phonons by finite displacements in r²SCAN+U", "program": "The DFT code for the forces and phonopy 4.13 for the dynamical matrices, with our own scripts for the force constants, their interpolation and the sums", "known_error": "In our tests of r²SCAN on magnetic insulators, mostly with a U, the highest optical frequency at Γ, without any longitudinal shift, was typically 1% from the measured one and at worst 35% (17 crystals), and the entropy, which lacks the spins' part, up to 22% too low (4). Those tests had phonopy's usual interpolation, and not this one, which hasn't been tested against measurement. It's least sure for the softest sound waves, which it can make too stiff or too soft, and so for the displacements, above all in layers, chains or molecules."}, "notes": ["The force constants are from frozen waves at 4 distinct wavevectors, on a superlattice that is at least 15 Å across.", "The LO–TO splitting is from Born charges and ε∞ found by perturbation theory with PBEsol+U, on the crystal as relaxed in PBEsol+U, with a U of 2.4 eV on V, so the longitudinal modes and the highest frequency are less sure than the rest.", "The optical frequencies at Γ are without the shift of the longitudinal modes.", "The sums over the modes are given whether or not the crystal survives to each temperature, and leave out anharmonicity, thermal expansion and the spins' part.", "An instability between the calculated wavevectors could be missed, as could a weak one to a uniform strain.", "The Debye temperature is that of a Debye spectrum with the same mean frequency, and can lie far from the usual one, which rests on the sound waves.", "Wavevectors q are in the reciprocal axes of the conventional cell.", "The remaining notes are on the crystal's structure and ground state.", "r²SCAN+U can choose the wrong magnetic order, or give one to a crystal that really has none.", "A U can give moments to a compound with one d electron that really has none, as it does the metal SrVO₃, and VO₂, whose ions really pair."], "structure": {"cell": {"a": 8.91, "c": 9.07}, "sites": [["Zn", "8c", 0.1182, 0.6182, 0], ["V", "4a", 0, 0, 0.164], ["P", "8c", 0.1937, 0.6937, 0.6448], ["O", "4a", 0, 0, 0.3382], ["O", "8c", 0.105, 0.605, 0.5275], ["O", "8c", 0.1493, 0.6493, 0.797], ["O", "16d", 0.1354, 0.173, 0.6121]], "relaxed_in": "r²SCAN+U (U = 1 eV on V)", "starting_structure": "a measured one from the Crystallography Open Database"}, "values": {"has_imaginary_modes": false, "highest_frequency_cm-1": 1291, "optical_frequencies_at_gamma_cm-1": [46, 55, 55, 92, 92, 101, 107, 124, 125, 125, 131, 131, 132, 133, 156, 156, 158, 182, 182, 196, 196, 210, 237, 250, 250, 256, 257, 257, 258, 278, 278, 284, 285, 290, 290, 307, 329, 331, 344, 344, 351, 414, 414, 416, 437, 437, 450, 450, 456, 463, 486, 556, 557, 557, 557, 557, 578, 586, 586, 654, 667, 672, 672, 931, 935, 935, 967, 967, 972, 976, 984, 995, 995, 1020, 1052, 1061, 1080, 1220, 1239, 1239, 1244], "highest_longitudinal_frequency_at_gamma_cm-1": 1286, "frequencies_at_zone_boundary_cm-1": {"q = (1/2, 1/2, 0)": [43, 61, 64, 64, 68, 79, 81, 84, 87, 103, 103, 114, 127, 132, 135, 142, 142, 151, 158, 172, 177, 190, 190, 206, 212, 225, 228, 237, 240, 245, 258, 269, 271, 283, 291, 293, 296, 299, 305, 310, 355, 361, 361, 381, 401, 402, 428, 436, 438, 441, 456, 461, 462, 466, 545, 555, 560, 575, 578, 580, 580, 589, 662, 664, 672, 684, 937, 939, 963, 967, 967, 968, 976, 980, 998, 1016, 1048, 1052, 1072, 1076, 1220, 1225, 1244, 1267], "q = (0, 0, 1)": [46, 46, 63, 63, 82, 86, 88, 97, 97, 105, 111, 113, 113, 132, 141, 149, 149, 151, 153, 170, 170, 177, 185, 185, 230, 236, 236, 250, 250, 250, 251, 264, 269, 284, 284, 295, 305, 305, 310, 318, 339, 348, 351, 351, 413, 416, 416, 436, 436, 453, 453, 455, 469, 474, 545, 545, 561, 569, 571, 578, 585, 585, 664, 671, 675, 675, 932, 934, 934, 968, 969, 969, 974, 994, 994, 1014, 1041, 1057, 1074, 1076, 1218, 1218, 1240, 1291], "q = (1/2, 0, 1/2)": [47, 47, 65, 65, 76, 76, 88, 88, 101, 101, 118, 118, 126, 126, 137, 137, 144, 144, 163, 163, 175, 175, 197, 197, 219, 219, 237, 237, 251, 251, 266, 266, 271, 271, 291, 291, 300, 300, 309, 309, 324, 324, 392, 392, 407, 407, 429, 429, 447, 447, 451, 451, 472, 472, 553, 553, 564, 564, 572, 572, 588, 588, 664, 664, 673, 673, 934, 934, 963, 963, 969, 969, 980, 980, 999, 999, 1052, 1052, 1069, 1069, 1231, 1231, 1259, 1259]}, "dispersion_cm-1": {"(ζ, 0, 0)": {"ζ = 0": [0, 0, 0, 46, 55, 62, 92, 92, 101, 107, 124, 125, 125, 131, 132, 133, 138, 156, 156, 158, 182, 182, 196, 198, 210, 237, 250, 251, 256, 257, 258, 264, 278, 284, 284, 285, 290, 293, 307, 329, 331, 344, 347, 351, 414, 416, 437, 437, 448, 450, 456, 463, 465, 486, 556, 557, 557, 557, 560, 578, 586, 600, 654, 667, 672, 677, 931, 935, 967, 967, 972, 976, 976, 984, 995, 1020, 1052, 1057, 1061, 1080, 1220, 1239, 1244, 1244], "ζ = 1/2*": [44, 48, 62, 67, 72, 76, 91, 101, 106, 107, 109, 112, 124, 126, 129, 137, 145, 149, 164, 167, 170, 186, 193, 206, 214, 223, 233, 241, 252, 255, 261, 267, 270, 277, 284, 289, 297, 300, 307, 309, 320, 329, 391, 393, 400, 417, 425, 433, 445, 448, 449, 453, 470, 473, 549, 549, 564, 568, 571, 574, 588, 593, 663, 667, 673, 675, 933, 934, 957, 967, 969, 970, 974, 989, 995, 1017, 1050, 1052, 1069, 1076, 1219, 1225, 1242, 1271], "ζ = 1": [46, 46, 63, 63, 82, 86, 88, 97, 97, 105, 111, 113, 113, 132, 141, 149, 149, 151, 153, 170, 170, 177, 185, 185, 230, 236, 236, 250, 250, 250, 251, 264, 269, 284, 284, 295, 305, 305, 310, 318, 339, 348, 351, 351, 413, 416, 416, 436, 436, 453, 453, 455, 469, 474, 545, 545, 561, 569, 571, 578, 585, 585, 664, 671, 675, 675, 932, 934, 934, 968, 969, 969, 974, 994, 994, 1014, 1041, 1057, 1074, 1076, 1218, 1218, 1240, 1291]}, "(ζ, ζ, 0)": {"ζ = 0": [0, 0, 0, 46, 55, 62, 92, 92, 101, 107, 124, 125, 125, 131, 132, 133, 138, 156, 156, 158, 182, 182, 196, 198, 210, 237, 250, 251, 256, 257, 258, 264, 278, 284, 284, 285, 290, 293, 307, 329, 331, 344, 347, 351, 414, 416, 437, 437, 448, 450, 456, 463, 465, 486, 556, 557, 557, 557, 560, 578, 586, 600, 654, 667, 672, 677, 931, 935, 967, 967, 972, 976, 976, 984, 995, 1020, 1052, 1057, 1061, 1080, 1220, 1239, 1244, 1244], "ζ = 1/4*": [31, 39, 44, 60, 69, 74, 91, 95, 100, 104, 111, 116, 127, 128, 130, 132, 143, 152, 162, 164, 179, 184, 198, 201, 214, 228, 236, 243, 247, 252, 259, 274, 274, 276, 286, 286, 296, 300, 305, 311, 329, 348, 355, 388, 408, 424, 429, 435, 442, 446, 448, 458, 467, 477, 548, 556, 559, 565, 569, 578, 585, 595, 660, 668, 669, 680, 933, 937, 966, 966, 970, 972, 975, 983, 997, 1018, 1049, 1053, 1071, 1076, 1220, 1231, 1242, 1260], "ζ = 1/2": [43, 61, 64, 64, 68, 79, 81, 84, 87, 103, 103, 114, 127, 132, 135, 142, 142, 151, 158, 172, 177, 190, 190, 206, 212, 225, 228, 237, 240, 245, 258, 269, 271, 283, 291, 293, 296, 299, 305, 310, 355, 361, 361, 381, 401, 402, 428, 436, 438, 441, 456, 461, 462, 466, 545, 555, 560, 575, 578, 580, 580, 589, 662, 664, 672, 684, 937, 939, 963, 967, 967, 968, 976, 980, 998, 1016, 1048, 1052, 1072, 1076, 1220, 1225, 1244, 1267]}, "(0, 0, ζ)": {"ζ = 0": [0, 0, 0, 46, 55, 55, 92, 92, 101, 107, 124, 125, 125, 131, 131, 132, 133, 156, 156, 159, 182, 182, 196, 196, 213, 237, 250, 250, 256, 257, 257, 258, 278, 278, 285, 290, 290, 296, 329, 331, 333, 344, 344, 351, 414, 414, 416, 437, 437, 450, 450, 456, 467, 486, 556, 557, 557, 557, 561, 578, 586, 586, 660, 667, 672, 672, 931, 935, 935, 967, 967, 972, 976, 984, 995, 995, 1034, 1061, 1063, 1080, 1239, 1239, 1244, 1286], "ζ = 1/2*": [29, 29, 60, 60, 69, 75, 86, 92, 92, 105, 106, 118, 126, 126, 133, 149, 149, 155, 157, 158, 176, 176, 192, 192, 211, 241, 241, 242, 255, 255, 255, 263, 281, 281, 285, 289, 298, 298, 320, 325, 335, 348, 348, 349, 414, 417, 417, 437, 437, 453, 453, 456, 468, 480, 552, 552, 559, 564, 565, 578, 585, 585, 664, 669, 674, 674, 931, 936, 936, 968, 968, 971, 973, 994, 994, 995, 1039, 1067, 1068, 1073, 1230, 1230, 1243, 1289], "ζ = 1": [46, 46, 63, 63, 82, 86, 88, 97, 97, 105, 111, 113, 113, 132, 141, 149, 149, 151, 153, 170, 170, 177, 185, 185, 230, 236, 236, 250, 250, 250, 251, 264, 269, 284, 284, 295, 305, 305, 310, 318, 339, 348, 351, 351, 413, 416, 416, 436, 436, 453, 453, 455, 469, 474, 545, 545, 561, 569, 571, 578, 585, 585, 664, 671, 675, 675, 932, 934, 934, 968, 969, 969, 974, 994, 994, 1014, 1041, 1057, 1074, 1076, 1218, 1218, 1240, 1291]}}, "density_of_states": {"bin_width_cm-1": 100, "percent_of_modes": [10, 18, 16, 8, 12, 10, 5, 0, 0, 11, 6, 0, 5]}, "mean_frequency_cm-1": 466, "mean_frequency_by_element_cm-1": {"Zn": 183, "V": 340, "P": 647, "O": 502}, "debye_temperature_of_the_mean_frequency_K": 894, "widest_gap_cm-1": 247, "branch_groups": [{"branches": 54, "range_cm-1": [0, 486], "kinetic_energy_percent": {"O": 60, "Zn": 22}}, {"branches": 8, "range_cm-1": [545, 600], "kinetic_energy_percent": {"O": 73, "P": 24}}, {"branches": 4, "range_cm-1": [654, 684], "kinetic_energy_percent": {"O": 74, "P": 22}}, {"branches": 10, "range_cm-1": [931, 1020], "kinetic_energy_percent": {"O": 74, "P": 24}}, {"branches": 4, "range_cm-1": [1034, 1080], "kinetic_energy_percent": {"O": 68, "P": 24}}, {"branches": 4, "range_cm-1": [1218, 1291], "kinetic_energy_percent": {"O": 67, "P": 33}}], "zero_point_energy_meV_per_atom": 86.6, "vibrational_free_energy_meV_per_atom": {"50 K": 86, "100 K": 85, "200 K": 75, "298 K": 59, "600 K": -22, "1000 K": -182}, "vibrational_entropy_J_per_K_mol_atoms": {"50 K": 1.8, "100 K": 5.4, "200 K": 12.6, "298 K": 18.6, "600 K": 32.2, "1000 K": 43.9}, "isochoric_heat_capacity_J_per_K_mol_atoms": {"50 K": 3.3, "100 K": 7.6, "200 K": 13.3, "298 K": 16.8, "600 K": 21.7, "1000 K": 23.6}, "isochoric_specific_heat_at_298_K_J_per_g_K": 0.606, "mean_on_site_force_constant_N_per_m": {"Zn": 177, "V": 547, "P": 1022, "O": 351}, "rms_displacement_along_one_axis_at_298_K_Å": {"Zn": 0.1, "V": 0.097, "P": 0.085, "O": 0.127}, "rms_displacement_along_one_axis_at_0_K_Å": {"Zn": 0.045, "V": 0.043, "P": 0.042, "O": 0.064}, "rms_displacement_by_axis_at_298_K_Å": {"Zn": {"c": 0.102, "perpendicular to c": 0.1}, "V": {"c": 0.132, "perpendicular to c": 0.073}, "P": {"c": 0.095, "perpendicular to c": 0.079}, "O": {"c": 0.138, "perpendicular to c": 0.121}}}, "ground_state": {"method": "r²SCAN+U", "program": "dft", "energy_above_hull_meV_per_atom": 5, "magnetic_order": "antiferromagnetic"}, "notes_on_the_results": {"notes": ["For the interpolation, each force constant, apart from the dipoles' part, which is summed by Ewald's method, is shared among its pair's periodic images, with weights that fall as the seventh power of their distance, and the shares are then adjusted to meet Born and Huang's conditions of rotational invariance and zero stress. That leaves the modes at the superlattice's own wavevectors as they were calculated.", "The zone's boundary is listed only where a wave doubles the cell. The softest mode there has 62% of its kinetic energy on O, 27% on V and 10% on Zn. O moves furthest.", "The forces are those of its calculated antiferromagnetic order at 0 K.", "The dispersion's lines are in the reciprocal axes of the conventional cell, and run from Γ up to the wave that doubles the primitive cell. A point with * is interpolated, which is least sure for the lowest branches, and can make a real mode imaginary, or an imaginary one real. At ζ = 0 the longitudinal modes have their shift for that direction."]}, "run_times": {"this_property": ["r²SCAN+U single point, 110 runs (spin-polarised): from 27 s (28 atoms, 4×4×4 k-mesh) to 2.1 min (56 atoms, 32 k-points) on 16 vCPUs (AMD EPYC), summing to 2.3 h.", "PBEsol+U single point, 2 runs (28 atoms, 3×3×3 k-mesh, spin-polarised): 20 to 22 s each on 4 vCPUs (AMD EPYC).", "PBEsol+U single point (28 atoms, 5×5×5 k-mesh, spin-polarised): 23 s on 16 vCPUs (AMD EPYC).", "PBEsol+U search for the lowest filling of the orbitals (28 atoms, 2×2×2 k-mesh, spin-polarised, light settings): 8 s on 4 vCPUs (AMD EPYC).", "PBEsol+U relaxation (28 atoms, 3×3×3 k-mesh, spin-polarised, 5 steps): 13 s on 16 vCPUs (AMD EPYC).", "PBEsol+U single point with band energies, 2 runs (28 atoms, 5×5×5 k-mesh, spin-polarised): 33 s (bands at 46 k-points) and 39 s (bands at 43 k-points) on 16 vCPUs (AMD EPYC).", "PBEsol+U DFPT permittivity and Born charges with their ground state (28 atoms, 3×3×3 k-mesh, spin-polarised): 2.5 min on 16 vCPUs (AMD EPYC).", "phonopy, phonon spectrum and thermal properties from given force constants (28 atoms): 6 s on 4 vCPUs (AMD EPYC).", "phonopy, phonon spectrum and thermal properties from given force constants (28 atoms): 32 s on 1 vCPU (Intel Xeon).", "phonopy, phonon density of states from given force constants (28 atoms): 8 s on 1 vCPU (Intel Xeon).", "phonopy, phonon dispersion from given force constants (28 atoms): 1 s on 1 vCPU (Intel Xeon).", "Together these used 39 vCPU-hours."]}}